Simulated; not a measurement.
{"formula": "La5Bi3", "space_group": "P6_3/mcm", "property": "Bader charges", "method": {"name": "r²SCAN+rVV10, with Bader's analysis of the density", "program": "our DFT code", "known_error": "In our tests on over 100 crystals, our DFT code's and VASP's mean charges of an element differed by 0.01 e in the median, and by about 0.3 e at most, in perchlorates, where our DFT code's match a calculation with all the electrons."}, "notes": ["Sites are numbered by element in the order of the structure's list, and are given only where an element's atoms differ by 0.05 e or more.", "A Bader charge is not an oxidation state: in a salt it's usually smaller, and in an alloy it also counts how the atoms share the space.", "Our own script averages the atoms' charges, and gives any maximum of the density on a bond between two like atoms of a non-metal or metalloid to those atoms.", "Electrons between the atoms, as in an electride, count as an atom's unless the density has a maximum there.", "The values leave out spin–orbit coupling."], "caution": "The crystal's structure or ground state is in some doubt; see the notes after the results.", "structure": {"cell": {"a": 9.688, "c": 6.7}, "sites": [["La", "4d", "1/3", "2/3", 0], ["La", "6g", 0.2522, 0, 0.25], ["Bi", "6g", 0.6156, 0, 0.25]], "relaxed_in": "r²SCAN+rVV10", "starting_structure": "a calculated one from the Materials Project"}, "values": {"mean_charges_e": {"La": 1.05, "Bi": -1.69}, "charges_of_unlike_sites_e": {"La1": 0.98, "La2": 1.09}, "mean_basin_volumes_Å3": {"La": 28.8, "Bi": 41.8}, "electrons_outside_the_atoms_per_formula_unit": 0.17}, "ground_state": {"method": "r²SCAN+rVV10", "program": "our DFT code", "energy_above_hull_meV_per_atom": 12, "magnetic_order": "ferromagnetic", "kind_of_order_is_decided_in_this_method": false}, "notes_on_the_results": {"notes": ["The density has maxima away from the nuclei, whose 0.17 electrons per formula unit belong to no atom.", "The remaining notes are on the crystal's structure and ground state.", "Learned potentials relaxed some other structures of this formula and put them higher, and DFT didn't calculate them, so one may still be lower.", "The magnetic order is undecided, since the lowest states are too close to rank with confidence. DFT often gives a metal weak moments that the real one lacks, so this one's may not be real."]}, "run_times": {"this_property": ["Our DFT code, r²SCAN+rVV10 single point with Bader charges, 2 runs (16 atoms, 288 k-points, spin-polarised): 71 s to 2.0 min each on 16 vCPUs (AMD EPYC)."]}}